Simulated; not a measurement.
{"formula": "MoSi2", "space_group": "I4/mmm", "property": "dilute substitutional solute", "of": {"solute": "Mg"}, "method": {"name": "r²SCAN supercell, relaxed in a fixed cell and corrected for its strain", "program": "dft", "known_error": "In pure non-magnetic metals, plain r²SCAN missed 22 measured heats of solution by 0.13 eV on average and up to 0.5, 32 changes of volume by 0.6 Å³ and up to 3.8, with transition metals' the worst, and 18 bindings with a vacancy by 0.07 eV and up to 0.2, and all three heats at saturation were 0.3 to 0.7 eV too high; no compound was checked."}, "notes": ["One atom of Mg took the place of one of Si or Mo in a supercell of 60 atoms that repeats every 10.1 Å, and the atoms were relaxed in the fixed cell. Each of two unlike sites was calculated.", "No site between the atoms was calculated. Each relaxation kept its starting symmetry, so a lower form with less would have been missed. Zero-point motion and the entropy of vibrations are left out."], "caution": "Some of these results are doubtful; see the notes after them.", "structure": {"cell": {"a": 3.202, "c": 7.819}, "sites": [["Mo", "2a", 0, 0, 0], ["Si", "4e", 0, 0, 0.3353]], "relaxed_in": "r²SCAN", "starting_structure": "a measured one from the Crystallography Open Database"}, "values": {"replaces": "Si", "heat_of_solution_from_its_element_eV": 0.94, "chemical_potential_of_the_replaced_atom_for_that_heat_from_its_element_eV": -0.55, "heat_of_solution_at_saturation_eV": 0.97, "change_of_volume_Å3_per_solute_atom": 5.0, "strongest_binding_with_a_neighbouring_vacancy_that_is_not_rare_at_that_chemical_potential_eV": null}, "ground_state": {"method": "r²SCAN", "program": "dft", "energy_above_hull_meV_per_atom": 0, "magnetic_order": "none"}, "notes_on_the_results": {"notes": ["With a vacancy of Si at 2.63 Å, a check fails. The electrons or holes that it frees crowd the bands of so small a supercell, which can make its energy far too high. So any figure below for the binding energy is only as calculated, and doesn't count as a value.", "Its heat of solution on Si is 0.94 eV, counted from hcp Mg (space group P6_3/mmc). That is for the growth of the host that favours the solute most, with a chemical potential, counted from the element at 0 K, of −0.55 eV for Si, in equilibrium with solid Mo₅Si₃ from the Materials Project. It would be 2.43 eV on Mo, in the growth that favours each. So those differences aren't site preferences. In a growth in which the host is poorest in Si, the Mg prefers the site of Si to that of Mo by 2.60 eV. In a growth in which the host is poorest in Mo, the Mg prefers the site of Si to that of Mo by 0.94 eV. At saturation the heat on Si is 0.97 eV, with chemical potentials, counted from the elements at 0 K, of −0.03 eV for Mg and −0.55 eV for Si, in equilibrium with solid Mg₂Si from the Materials Project and solid Mo₅Si₃ from the Materials Project. The higher that is, the less dissolves.", "Relaxing moves the nearest atoms: 5 Si by 0.01 Å outwards on average; 5 Mo by 0.08 Å outwards on average. By the cell's stress and the host's bulk modulus, each atom of Mg would swell the crystal by 5.0 Å³, or 38% of a mean atom's volume. For the fixed cell's strain, 0.01 eV has been taken off its energy there. No moment was put on the solute.", "Its binding energy with a vacancy of Si at 2.63 Å is −0.25 eV, so they repel. There the Mg, which is on Si, moves 0.30 Å towards the empty site. With other neighbours it is 0.53 eV for Mo at 2.62 Å, 0.31 eV for Mo at 2.60 Å and −0.72 eV for Si at 2.58 Å. Each is counted from the solute and the vacancy in cells of their own, with every cell corrected for its strain. A lone vacancy takes 2.39 eV on Si and 3.61 eV on Mo, in the growth for which the heat of solution is given. A kind that takes over 0.3 eV more than the cheapest is rare, and its binding doesn't count.", "With a vacancy of Mo at 2.60 Å, a check fails. The electrons or holes that it frees crowd the bands of so small a supercell, which can make its energy far too high. That bears on no value, but does on any figure above for that site or pair."]}, "run_times": {"this_property": ["Choice of a supercell: 4 s on 16 vCPUs (Intel Xeon).", "r²SCAN single point, 3 runs (3 atoms, 4,000 k-points): 35 to 55 s each on 4 vCPUs (Intel Xeon), summing to 2.4 min.", "r²SCAN single point, 16 runs: from 20 s (59 atoms, 3×3×3 k-mesh, spin-polarised) to 4.2 min (59 atoms, 200 k-points) on 16 vCPUs (AMD EPYC), summing to 23 min.", "r²SCAN relaxation in a fixed cell, 16 runs (3×3×3 k-mesh): from 17 s (60 atoms, 5 steps) to 92 s (59 atoms, 8 steps) on 16 vCPUs (AMD EPYC), summing to 9.7 min.", "Together these used 8.8 vCPU-hours.", "Its runs, timed or not, include those on the perfect crystal, but not any shared ones behind its elements' energies and its competing phases."]}}